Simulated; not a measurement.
{"formula": "ScPO4", "space_group": "I4_1/amd", "property": "the electronic and static permittivities, Born charges and optical vibrations at Γ", "method": {"name": "the dielectric response, starting from the crystal as relaxed in r²SCANh", "program": "our DFT code", "run_in": "r²SCANh", "as_run": ["Our DFT code calculated the response to a field and the vibrations at Γ by perturbation theory in r²SCANh, for the relaxed crystal. The force constants come from a coarser k-mesh than usual, and are corrected by the change that r²SCAN shows between the two."], "by_quantity": ["birefringence: r²SCANh, of the electrons alone, at long wavelengths; in size", "refractive index: r²SCANh, of the electrons alone, at long wavelengths"], "in_general": "Perturbation theory gives the electronic permittivity and, except in most magnets, the Born charges. Where it can't take the ground state's functional, another stands in. Harmonic vibrations give the ions' part. Against measurements, r²SCAN's electronic permittivity was typically 5% off (HSE06's 2%), at worst 31% high or 66% low, and the top frequency 3%. Across 120 crystals, r²SCAN's static permittivity was typically 4% off below 20, and 21% above. Our DFT code gives the electrons' response and force constants. A repeat uses VASP. Our own scripts take slopes where runs give only forces or Berry phases, impose symmetry and sum rules, find the modes, and apply Gonze and Lee's formulas."}, "notes": ["Our DFT code calculated the response to a field and the vibrations at Γ by perturbation theory in r²SCANh, for the relaxed crystal. The force constants come from a coarser k-mesh than usual, and are corrected by the change that r²SCAN shows between the two."], "structure": {"origin_choice": 2, "cell": {"a": 6.576, "c": 5.781}, "sites": [["Sc", "4a", 0, 0.75, 0.125], ["P", "4b", 0, 0.25, 0.375], ["O", "16h", 0, 0.0699, 0.2067]], "relaxed_in": "r²SCANh", "starting_structure": "a measured one from the Crystallography Open Database"}, "values": {"electronic_permittivity": 3.38, "static_permittivity": 10.6, "refractive_index": 1.84, "birefringence": 0.117, "lowest_optical_vibration_at_Γ_in_cm⁻¹": 128, "highest_vibration_at_Γ_without_the_longitudinal_shift_in_cm⁻¹": 1099, "highest_vibration_at_Γ_with_the_longitudinal_shift_in_cm⁻¹": 1224}, "notes_on_the_results": {"notes": ["Electronic permittivity ε∞, with the ions held: 3.24 in the plane of a and b and 3.68 along c, with a mean of 3.38. Well below the gap and above the vibrations, the mean gives a refractive index of 1.840, and the birefringence is 0.117, with the higher index for a field along c.", "Born charges in e, as means over directions: Sc +3.97, P +3.88 (principal values +3.49, +3.49 and +4.65), O −1.96 (principal values −2.95, −1.87 and −1.07).", "Static permittivity, with the ions free and the cell held: 9.74 in the plane of a and b and 12.2 along c, with a mean of 10.6. Of the 7.18 that the ions add to the mean, 3.40 comes from the vibration at 277 cm⁻¹ (kinetic energy 65% Sc and 28% O), 2.51 from that at 329 cm⁻¹ (60% Sc and 39% O) and 0.60 from that at 1005 cm⁻¹ (59% O and 41% P). The polar vibrations' mean frequency, weighted by what each adds and taken over inverse squares, is 319 cm⁻¹.", "Optical vibrations at Γ, without the longitudinal shift, run from 128 to 1099 cm⁻¹, and number 33. The lowest one's kinetic energy is 100% O, and the highest one's 62% O and 38% P. With the field that a long polar wave brings, the highest frequency in any direction is 1224 cm⁻¹, and that vibration's kinetic energy is 53% O and 46% P."]}, "run_times": {"this_calculation": ["Our DFT code, r²SCANh DFPT Γ-point phonons with their ground state (12 atoms, 4×4×4 k-mesh): 5.3 min on 16 vCPUs (Intel Xeon).", "Our DFT code, r²SCAN DFPT Γ-point phonons with their ground state, 2 runs (12 atoms): 13 s (4×4×4 k-mesh) and 24 s (72 k-points) on 16 vCPUs (Intel Xeon).", "Our DFT code, r²SCANh single point (12 atoms, 3×3×3 k-mesh): 8 s on 16 vCPUs (Intel Xeon).", "Our DFT code, r²SCANh DFPT permittivity and Born charges with their ground state (12 atoms, 3×3×3 k-mesh): 32 s on 16 vCPUs (AMD EPYC).", "Together these used 1.8 vCPU-hours."]}}